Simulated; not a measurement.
{"formula": "MgGe4V2O12", "space_group": "P1", "property": "band gap and magnetic moments under pressure", "method": {"name": "r²SCAN+U (U = 1 eV on V), from cells of slightly less and more volume with the shape and atoms relaxed, at 0 K", "program": "dft", "known_error": "In our tests of r²SCAN on nine mostly stiff crystals without moments, the gap's dE/d ln V was on average 1.0 eV from the measured one and its dE/dP 7 meV per GPa, though a soft crystal's error per GPa can be many times that, and those tests say nothing of a magnet's slopes."}, "notes": ["The remaining notes are on the crystal's structure and ground state.", "In our tests on oxides, the gap in r²SCAN with a U missed measured ones by 0.5 eV on average, and was about as often too wide as too narrow.", "r²SCAN+U can choose the wrong magnetic order, or give one to a crystal that really has none.", "With a U, an order of the d orbitals can distort a crystal far more than it really does."], "caution": "Some of these results are doubtful; see the notes after them.", "values": {"gap_slope_with_pressure_meV_per_GPa": null, "gap_slope_with_log_volume_eV": null, "least_direct_gap_slope_with_log_volume_eV": null, "log_moment_slope_with_log_volume": null, "hydrostatic_bulk_modulus_GPa": null}, "structure": {"cell": {"a": 5.447, "b": 6.728, "c": 6.856, "alpha": 79.92, "beta": 73.41, "gamma": 72.31}, "sites": [["Mg", "1a", 0, 0, 0], ["Ge", "1a", 0.015, 0.5361, 0.8825], ["Ge", "1a", 0.5063, 0.3515, 0.0747], ["Ge", "1a", 0.5114, 0.9056, 0.6636], ["Ge", "1a", 0.9801, 0.1095, 0.4798], ["V", "1a", 0.4961, 0.8162, 0.187], ["V", "1a", 0.9892, 0.6307, 0.3668], ["O", "1a", 0.0114, 0.3475, 0.3502], ["O", "1a", 0.0859, 0.9258, 0.2951], ["O", "1a", 0.1583, 0.0299, 0.6712], ["O", "1a", 0.3501, 0.4173, 0.8725], ["O", "1a", 0.3938, 0.544, 0.2454], ["O", "1a", 0.4079, 0.8481, 0.9273], ["O", "1a", 0.583, 0.084, 0.1442], ["O", "1a", 0.6043, 0.7594, 0.451], ["O", "1a", 0.6507, 0.1177, 0.6049], ["O", "1a", 0.8545, 0.332, 0.9607], ["O", "1a", 0.9045, 0.7121, 0.0718], ["O", "1a", 0.9379, 0.6733, 0.6617]], "relaxed_in": "r²SCAN+U (U = 1 eV on V)", "starting_structure": "a calculated one from the Materials Project"}, "ground_state": {"method": "r²SCAN+U", "program": "dft", "energy_above_hull_meV_per_atom": 43, "band_gap_eV": 1.67, "magnetic_order": "antiferromagnetic"}, "notes_on_the_results": {"notes": ["Under pressure the cell's shape doesn't follow smoothly, so the numbers that follow may be far off, and don't count as results. With 2% less and more volume (steps of 0.02 in ln V), and the shape and atoms relaxed, in the same magnetic order, the pressure changes by +2.18 and −1.97 GPa, which is a bulk modulus of 104 GPa. Each 1% of volume changes a by 0.44%, b by 0.22% and c by 0.11%, and the angles too. The r²SCAN+U gap changes by +24 meV when squeezed and by −48 meV when stretched. Those make no single slope. The squeezed side alone gives a dE/d ln V of −1.22 eV and the stretched side −2.40, and neither counts as a result. The least direct gap changes by +19 meV when squeezed and by −60 meV when stretched. Those make no single slope. The squeezed side alone gives a dE/d ln V of −0.96 eV and the stretched side −2.98, and neither counts as a result. The integral of the spin density's size, which is 0.22 μB per atom, changes by −0.27% when squeezed and by +0.26% when stretched, so d ln m/d ln V is 0.13.", "The remaining notes are on the crystal's structure and ground state.", "The crystal's relaxation began in space group C2 with 19 atoms in the primitive cell, and didn't keep that symmetry."]}, "run_times": {"this_property": ["r²SCAN+U relaxation in a fixed cell, 11 runs (38 atoms, 100 k-points, spin-polarised): from 4.8 min (2 steps) to 12 min (7 steps) on 16 vCPUs (AMD EPYC), summing to 1.8 h.", "r²SCAN+U single point with band energies, 3 runs (38 atoms, 100 k-points, bands at 54 k-points, spin-polarised): 2.0 to 3.3 min each on 16 vCPUs (AMD EPYC), summing to 7.4 min.", "Together these used 31 vCPU-hours."]}}